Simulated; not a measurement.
{"material": "amorphous Al₆₇Sc₃₃ oxide", "family": "amorphous high-κ oxides", "design": {"base": "Al", "second": "Sc", "second_percent": 33, "third": null, "third_percent": 0, "fourth": null, "fourth_percent": 0, "nitrogen": 0}, "nominal_atomic_percent": {"Al": 26.8, "O": 60.0, "Sc": 13.2}, "method": "One cell of this glass, which learned potentials quenched from the melt and DFT then relaxed. One cell's values scatter about the glass's. Springs kept the hot anions from pairing. So fast a quench leaves more disorder than a real glass has, and the composition may really crystallise or unmix. VASP then calculated the cells in r²SCAN+rVV10 at one k-point, without spin. A cell counts as relaxed if no force is over 0.15 eV/Å. A learned potential proposes how the ions follow a strain or a field, and directions in which it slides are pinned. That can leave one cell's modulus a fifth too high. The moduli are Voigt's averages, an upper bound. Neighbours are counted within 1.32 times the cation's usual distance to its three nearest anions, and their means are over the cations. The mean bond length averages each kind of bond's median. The formation energy is from the elements' crystals and molecules, whose runs had their own cutoff and k-meshes, with no correction. The electrons' responses are plain r²SCAN's. The spectrum is of independent electrons on a finer mesh, with the empty bands raised by HSE06's shift. Tauc's line is fitted where α is 30,000 to 200,000 per cm, and no gap is given where it ends well below the cells' lowest transitions. The index is at 633 nm, from ε∞ in a finite field, with that spectrum's dispersion.", "check_against_measurements": {"summary": "Against measurements on dense films and bulk glasses of oxides and oxynitrides, this method's mean error, and its root-mean-square error in a change, were: density 1% low and 5% (45 cases); Young's modulus 18% low and 21% (29 cases); index 1% high and 3% (34 cases); dielectric constant κ 3% low and 37% (76 cases); Tauc gap 13% low and 23% (31 cases, and 1 with no value). Over amorphous materials of all sorts, they were 1% high and 2% for 50 bond lengths, and 1% high and 13% for 53 coordination numbers. No formation energy or thermal conductivity was compared.", "properties": {"density": {"bar": "met", "least_change_taken_as_resolved": "12%"}, "Young's modulus": {"bar": "missed, with an error in a change of 21% (23% among films), against a bar of 11% and 64% for predicting no change", "least_change_taken_as_resolved": "26%"}, "refractive index": {"bar": "missed, with an error in a change of 4.1% among films, against a bar of 3.5% and 19% for predicting no change", "least_change_taken_as_resolved": "7%"}, "dielectric constant κ": {"bar": "missed, with an error in a change of 37% (45% among films), against a bar of 15% and 90% for predicting no change", "least_change_taken_as_resolved": "57%"}, "Tauc gap": {"bar": "missed, with an error in a change of 23%, against a bar of 9% and 39% for predicting no change", "least_change_taken_as_resolved": "26%"}, "mean bond length": {"bar": "missed, with an error in a change of 2.7% among films, against a bar of 2% and 22% for predicting no change", "least_change_taken_as_resolved": "4%"}, "mean coordination number": {"bar": "missed, with an error in a change of 13% (15% among films), against a bar of 10% and 69% for predicting no change", "least_change_taken_as_resolved": "17%"}}}, "atoms_in_the_cell": {"Al": 27, "O": 60, "Sc": 13}, "density_g_per_cm3": 3.358, "youngs_modulus_gpa": 151.927, "mean_coordination": 4.95, "mean_bond_length_angstrom": 1.919, "formation_energy_ev_per_atom": -3.418, "static_dielectric_constant": 10.835, "refractive_index": 1.812, "tauc_gap_ev": 5.915, "bulk_modulus_gpa": 120.716, "shear_modulus_gpa": 58.876, "electronic_dielectric_constant": 3.216, "hse06_gap_between_levels_at_gamma_ev": 5.597, "failures": [], "structure_from_the_learned_potential": {"cubic_cell_side_angstrom": 10.382, "positions_angstrom": {"Al": [[5.806, 5.683, 3.88], [5.025, 5.413, 7.286], [4.512, 1.876, 9.754], [8.237, 8.001, 3.328], [0.317, 5.697, 9.621], [5.147, 0.318, 2.197], [1.962, 3.289, 10.263], [6.089, 2.723, 3.576], [8.701, 6.458, 5.485], [5.387, 10.179, 7.543], [7.306, 3.257, 6.092], [7.611, 1.276, 8.624], [0.436, 9.224, 4.903], [5.677, 7.711, 5.337], [6.499, 4.156, 9.261], [9.904, 1.689, 6.469], [2.075, 0.202, 6.907], [1.574, 5.275, 2.203], [1.487, 3.742, 5.143], [0.459, 7.89, 7.586], [0.552, 0.495, 2.15], [2.368, 5.35, 7.783], [8.02, 0.914, 3.319], [5.982, 6.7, 10.162], [3.132, 1.933, 3.519], [5.799, 9.565, 10.361], [3.849, 9.828, 5.075]], "O": [[3.682, 6.653, 7.678], [9.304, 0.848, 9.249], [0.516, 2.388, 0.235], [7.183, 0.287, 10.261], [4.69, 0.64, 0.552], [8.275, 2.095, 7.043], [4.441, 2.833, 2.749], [6.593, 7.28, 3.809], [1.952, 6.887, 2.958], [8.077, 4.763, 5.509], [9.264, 8.1, 4.848], [1.379, 4.417, 9.023], [7.685, 9.696, 3.862], [8.885, 6.098, 3.486], [10.338, 2.975, 5.381], [9.274, 1.072, 2.162], [9.028, 3.905, 1.807], [5.402, 9.001, 1.699], [4.353, 5.87, 2.905], [7.269, 7.478, 6.328], [5.476, 1.474, 8.304], [0.554, 9.41, 3.163], [0.998, 1.465, 7.431], [7.954, 2.382, 4.305], [5.173, 5.946, 5.556], [2.034, 10.124, 5.226], [6.661, 5.32, 0.615], [0.452, 6.009, 0.997], [8.963, 5.76, 9.622], [4.337, 6.777, 0.241], [7.19, 10.15, 7.648], [3.827, 0.468, 6.715], [1.783, 1.572, 2.57], [0.99, 4.438, 3.594], [5.033, 3.515, 10.094], [3.714, 4.187, 7.583], [6.21, 5.934, 8.585], [5.554, 9.404, 5.868], [4.13, 0.411, 3.635], [2.485, 8.377, 0.763], [4.768, 9.198, 8.906], [8.877, 8.012, 1.643], [1.361, 6.803, 8.684], [6.996, 8.102, 9.958], [6.519, 1.343, 2.531], [6.493, 4.341, 3.081], [0.373, 9.897, 0.624], [2.789, 1.937, 9.501], [9.626, 6.563, 7.012], [1.202, 7.907, 5.917], [5.748, 2.635, 5.303], [6.188, 3.897, 7.401], [7.658, 2.896, 9.535], [3.968, 8.109, 4.538], [2.635, 4.319, 1.161], [9.488, 8.497, 8.632], [1.836, 5.194, 6.083], [9.763, 0.044, 5.778], [1.725, 9.366, 8.159], [2.889, 2.683, 5.113]], "Sc": [[4.748, 4.422, 1.522], [7.925, 9.478, 5.912], [8.769, 9.425, 10.281], [9.209, 4.021, 3.843], [8.961, 2.346, 0.562], [3.137, 7.991, 9.24], [2.488, 6.759, 4.952], [0.898, 0.755, 9.411], [8.584, 5.753, 1.349], [4.394, 2.57, 6.716], [0.719, 8.08, 1.66], [8.105, 7.053, 8.262], [3.863, 7.67, 2.058]]}}, "structure_relaxed_by_dft": {"cubic_cell_side_angstrom": 10.397, "positions_angstrom": {"Al": [[5.813, 5.694, 3.887], [5.037, 5.422, 7.296], [4.527, 1.877, 9.77], [8.24, 8.018, 3.334], [0.321, 5.701, 9.631], [5.157, 0.316, 2.205], [1.978, 3.293, 10.272], [6.101, 2.727, 3.587], [8.707, 6.463, 5.486], [5.4, 10.194, 7.556], [7.317, 3.266, 6.112], [7.619, 1.281, 8.638], [0.434, 9.245, 4.912], [5.68, 7.723, 5.349], [6.512, 4.165, 9.277], [9.916, 1.692, 6.476], [2.082, 0.2, 6.924], [1.576, 5.28, 2.2], [1.488, 3.751, 5.151], [0.453, 7.899, 7.594], [0.555, 0.486, 2.153], [2.379, 5.361, 7.794], [8.031, 0.918, 3.313], [5.992, 6.713, 10.174], [3.14, 1.934, 3.53], [5.808, 9.58, 10.379], [3.852, 9.843, 5.087]], "O": [[3.694, 6.662, 7.696], [9.316, 0.851, 9.272], [0.525, 2.398, 0.231], [7.192, 0.289, 10.269], [4.705, 0.646, 0.558], [8.289, 2.101, 7.057], [4.448, 2.843, 2.768], [6.599, 7.292, 3.824], [1.957, 6.893, 2.953], [8.087, 4.767, 5.519], [9.267, 8.118, 4.856], [1.397, 4.428, 9.039], [7.691, 9.718, 3.864], [8.897, 6.109, 3.499], [10.355, 2.978, 5.388], [9.291, 1.068, 2.156], [9.036, 3.917, 1.814], [5.409, 9.016, 1.701], [4.369, 5.884, 2.896], [7.273, 7.49, 6.338], [5.498, 1.474, 8.321], [0.558, 9.416, 3.168], [0.99, 1.458, 7.442], [7.967, 2.384, 4.306], [5.19, 5.952, 5.566], [2.04, 10.138, 5.238], [6.671, 5.334, 0.616], [0.451, 6.01, 0.997], [8.98, 5.772, 9.638], [4.347, 6.795, 0.234], [7.206, 10.163, 7.657], [3.835, 0.468, 6.732], [1.791, 1.561, 2.577], [0.997, 4.448, 3.6], [5.048, 3.519, 10.11], [3.724, 4.194, 7.595], [6.219, 5.943, 8.6], [5.554, 9.419, 5.881], [4.147, 0.416, 3.649], [2.483, 8.38, 0.761], [4.778, 9.215, 8.924], [8.89, 8.021, 1.65], [1.36, 6.811, 8.688], [7.005, 8.116, 9.982], [6.527, 1.35, 2.531], [6.504, 4.348, 3.091], [0.376, 9.907, 0.625], [2.804, 1.94, 9.505], [9.632, 6.577, 7.018], [1.19, 7.924, 5.926], [5.764, 2.632, 5.317], [6.199, 3.906, 7.418], [7.672, 2.903, 9.551], [3.964, 8.117, 4.559], [2.644, 4.327, 1.16], [9.5, 8.511, 8.638], [1.839, 5.205, 6.093], [9.772, 0.046, 5.784], [1.731, 9.377, 8.174], [2.893, 2.691, 5.124]], "Sc": [[4.762, 4.426, 1.525], [7.938, 9.492, 5.921], [8.775, 9.443, 10.294], [9.215, 4.025, 3.848], [8.982, 2.361, 0.563], [3.137, 8.006, 9.256], [2.469, 6.772, 4.95], [0.894, 0.759, 9.423], [8.596, 5.768, 1.35], [4.398, 2.575, 6.728], [0.715, 8.084, 1.661], [8.118, 7.059, 8.269], [3.868, 7.682, 2.05]]}}, "run_times": ["melt and quench on the learned potential PET-MAD-S 1.6 (with VASP's single points, to correct its pressure), 6 runs (100 atoms): 3,730 to 7,306 s each on 4 vCPUs (AMD EPYC, Intel Xeon).", "r²SCAN+rVV10 relaxation in VASP, 6 runs (100 atoms): 215 to 425 s each on 16 vCPUs (AMD EPYC, Intel Xeon).", "r²SCAN response to a field in VASP, 4 runs (100 atoms): 687 to 731 s each on 16 vCPUs (Intel Xeon).", "r²SCAN+rVV10 force constants in VASP, 4 runs (100 atoms): 423 to 716 s each on 16 vCPUs (AMD EPYC, Intel Xeon).", "r²SCAN+rVV10 elastic constants in VASP, 6 runs (100 atoms): 694 to 1,224 s each on 16 vCPUs (AMD EPYC, Intel Xeon).", "HSE06 levels in VASP, 4 runs (100 atoms): 109 to 946 s each on 16 vCPUs (AMD EPYC, Intel Xeon).", "r²SCAN optical spectrum in VASP, 4 runs (100 atoms): 476 to 707 s each on 16 vCPUs (AMD EPYC, Intel Xeon)."]}